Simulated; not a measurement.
{"formula": "IrCu3Zn", "space_group": "P2_1/m", "property": "Bader charges", "method": {"name": "r²SCAN, with Bader's analysis of the density", "program": "our DFT code", "known_error": "In our tests on over 100 crystals, our DFT code's and VASP's mean charges of an element differed by 0.01 e in the median, and by about 0.3 e at most, in perchlorates, where our DFT code's match a calculation with all the electrons."}, "notes": ["Sites are numbered by element in the order of the structure's list, and are given only where an element's atoms differ by 0.05 e or more.", "A Bader charge is not an oxidation state: in a salt it's usually smaller, and in an alloy it also counts how the atoms share the space.", "Our own script averages the atoms' charges, and gives any maximum of the density on a bond between two like atoms of a non-metal or metalloid to those atoms.", "Electrons between the atoms, as in an electride, count as an atom's unless the density has a maximum there.", "The values leave out spin–orbit coupling."], "values": {"mean_charges_e": {"Ir": -0.74, "Cu": 0.12, "Zn": 0.37}, "charges_of_unlike_sites_e": {"Cu1": 0.09, "Cu2": 0.12, "Cu3": 0.17}, "mean_basin_volumes_Å3": {"Ir": 18.0, "Cu": 11.1, "Zn": 11.4}}, "structure": {"cell": {"a": 4.47, "b": 4.275, "c": 6.875, "beta": 107.47}, "sites": [["Ir", "2e", 0.2377, 0.25, 0.2914], ["Cu", "2e", 0.026, 0.25, 0.8944], ["Cu", "2e", 0.4246, 0.25, 0.6903], ["Cu", "2e", 0.8404, 0.25, 0.507], ["Zn", "2e", 0.6471, 0.25, 0.1031]], "relaxed_in": "r²SCAN", "starting_structure": "a calculated one from the Alexandria database"}, "ground_state": {"method": "r²SCAN", "program": "our DFT code", "energy_above_hull_meV_per_atom": 105, "magnetic_order": "none"}, "run_times": {"this_property": ["Our DFT code, r²SCAN single point with Bader charges (10 atoms, 704 k-points): 44 s on 16 vCPUs (Intel Xeon)."]}}